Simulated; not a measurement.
{"formula": "ZnNi2SbO6", "space_group": "R3", "property": "Bader charges", "method": {"name": "r²SCAN+U (U = 2.4 eV on Ni), with Bader's analysis of the density", "program": "our DFT code", "known_error": "In our tests on over 100 crystals, our DFT code's and VASP's mean charges of an element differed by 0.01 e in the median, and by about 0.3 e at most, in perchlorates, where our DFT code's match a calculation with all the electrons."}, "notes": ["Sites are numbered by element in the order of the structure's list, and are given only where an element's atoms differ by 0.05 e or more.", "A range is over the atoms of one site, which the magnetic order or its distortion makes unlike.", "A Bader charge is not an oxidation state: in a salt it's usually smaller, and in an alloy it also counts how the atoms share the space.", "Our own script averages the atoms' charges, and gives any maximum of the density on a bond between two like atoms of a non-metal or metalloid to those atoms.", "Electrons between the atoms, as in an electride, count as an atom's unless the density has a maximum there.", "The values leave out spin–orbit coupling.", "The remaining notes are on the crystal's structure and ground state.", "r²SCAN+U can choose the wrong magnetic order, or give one to a crystal that really has none."], "caution": "The crystal's structure or ground state is in some doubt; see the notes after the results.", "values": {"mean_charges_e": {"Zn": 1.4, "Ni": 1.41, "Sb": 3.01, "O": -1.2}, "charges_of_unlike_sites_e": {"Ni1": 1.45, "Ni2": 1.37, "O1": {"from": -1.24, "to": -1.18}, "O2": {"from": -1.24, "to": -1.18}}, "mean_basin_volumes_Å3": {"Zn": 9.1, "Ni": 8.2, "Sb": 9.2, "O": 11.5}}, "structure": {"cell": {"a": 5.093, "c": 13.876}, "sites": [["Zn", "3a", 0, 0, 0], ["Ni", "3a", 0, 0, 0.2093], ["Ni", "3a", 0, 0, 0.7196], ["Sb", "3a", 0, 0, 0.5176], ["O", "9b", 0.0059, 0.3089, 0.1194], ["O", "9b", 0.0427, 0.6869, 0.2799]], "relaxed_in": "r²SCAN+U (U = 2.4 eV on Ni)", "starting_structure": "a calculated one from the Alexandria database"}, "ground_state": {"method": "r²SCAN+U", "program": "our DFT code", "energy_above_hull_meV_per_atom": 63, "magnetic_order": "ferromagnetic", "kind_of_order_is_decided_in_this_method": false}, "notes_on_the_results": {"notes": ["The remaining notes are on the crystal's structure and ground state.", "The magnetic order is undecided, since the lowest states are too close to rank with confidence.", "A distortion to a lower symmetry strains the crystal by up to 2.3% and shifts atoms by up to 0.07 Å, which is averaged out in the structure that is given.", "The crystal comes out as a metal with its U, which suits insulators: a U favours moments, and an order of charges or orbitals that would open a gap can be missed."]}, "run_times": {"this_property": ["Our DFT code, r²SCAN+U single point with Bader charges (20 atoms, 420 k-points, spin-polarised): 4.7 min on 16 vCPUs (AMD EPYC)."]}}